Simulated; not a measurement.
{"formula": "Cs3GdO3", "space_group": "C2/m", "property": "magnetic ordering temperature, exchange couplings and magnons", "method": {"name": "r²SCAN+rVV10 fit to collinear orders' energies, with a classical Monte Carlo", "program": "The DFT code and UppASD 6.0.2", "known_error": "Our tests had too few crystals with such spins to give its error."}, "notes": ["These values belong to the calculated collinear order, which may well not be the real one, and another order would have others.", "The couplings are from the energies of collinear orders, with the relaxed crystal held. 14 runs were made, in cells of up to 28 atoms. The k-meshes have 12 to 27 points.", "The model leaves out anisotropy, which can hold a collinear order against a small gain.", "The Curie–Weiss temperature is much rougher than an ordering temperature, and can have the wrong sign where couplings compete.", "A coupling's neighbours are the number of such pairs that an atom of its first site has, on average.", "With the same couplings, quantum spins S would have mean-field and Curie–Weiss temperatures (S + 1)/S times as large as these classical ones.", "The model leaves out the spins' dipolar energy, which matters where they order at a few kelvin.", "The remaining notes are on the crystal's structure and ground state.", "The gap in r²SCAN+rVV10 is typically 20 to 30% too narrow, by our tests.", "r²SCAN+rVV10 can choose the wrong magnetic order, or give one to a crystal that really has none."], "caution": "Some of these results are doubtful; see the notes after them.", "values": {"neel_temperature_K": null, "mean_field_temperature_K": null, "curie_weiss_temperature_K": -4.7, "model_keeps_the_order": false, "magnon_bandwidth_meV": null, "mean_spins_with_what_they_induce_μB": {"Gd": 7.0}, "chief_couplings": [{"pair": "Gd–Gd", "distance_Å": 3.28, "neighbours": 1, "spins": "opposed", "J_meV": -1.1}, {"pair": "Gd–Gd", "distance_Å": 6.03, "neighbours": 1, "spins": "opposed", "J_meV": 0.01}, {"pair": "Gd–Gd", "distance_Å": 6.64, "neighbours": 1, "spins": "opposed", "J_meV": -0.06}, {"pair": "Gd–Gd", "distance_Å": 6.87, "neighbours": 2, "spins": "opposed", "J_meV": -0.01}, {"pair": "Gd–Gd", "distance_Å": 7.43, "neighbours": 4, "spins": "parallel", "J_meV": -0.01}]}, "structure": {"cell": {"a": 7.951, "b": 12.556, "c": 7.562, "beta": 100.7}, "sites": [["Cs", "4g", 0, 0.2062, 0], ["Cs", "4h", 0, 0.262, 0.5], ["Cs", "4i", 0.357, 0, 0.1472], ["Gd", "4i", 0.1757, 0, 0.6532], ["O", "4i", 0.1035, 0, 0.3544], ["O", "8j", 0.1955, 0.3608, 0.2303]], "relaxed_in": "r²SCAN+rVV10", "starting_structure": "a calculated one, made by putting other elements into a structure from the Materials Project or the Crystallography Open Database and relaxing it with the learned potential PET-OMat"}, "ground_state": {"method": "r²SCAN+rVV10", "program": "dft", "energy_above_hull_meV_per_atom": 52, "magnetic_order": "antiferromagnetic"}, "notes_on_the_results": {"notes": ["They are fitted to E = −Σ J e·e over pairs of unit vectors, so a positive J favours parallel spins. There are 6 couplings, out to 7.4 Å, which take in those of longer bonds. Of the couplings, 1 is too small to tell from none, and taken as none. The fit misses the energies by 0.00 meV per spin, where those energies span 1.2 meV per spin.", "All of one atom's couplings add up to: Gd +1.11 meV. In such a sum each counts as positive where it favours this order. In the model, parallel spins lie 1.2 meV per spin above this order, with the structure held.", "Cooled in UppASD, the model ends in a spiral or canted state, 0.04 meV per spin below this order. That gain is 6.4% of the cooled state's energy. In that state the Gd–Gd pairs at 6.87 Å that are opposed in this order have a mean cosine of +0.90, and the Gd–Gd pairs at 7.43 Å that are parallel in this order have a mean cosine of −0.90.", "In a classical Monte Carlo (UppASD) the cooled state orders at 0.35 K, against 4.6 K in mean field. Since that state isn't the collinear order that was calculated, neither of its temperatures is given as a value. In one direction the order has next to no stiffness, so the Monte Carlo's figure depends much on the shape of the sample that was simulated, and isn't given as a value.", "The remaining notes are on the crystal's structure and ground state.", "Another structure of this formula, one built by analogy in space group P2_1/c, lies 14 meV per atom below the crystal."]}, "run_times": {"this_property": ["r²SCAN+rVV10 single point, 2 runs (14 atoms, 3×3×3 k-mesh, spin-polarised): 33 to 42 s each on 4 vCPUs (Intel Xeon).", "r²SCAN+rVV10 single point, 12 runs (28 atoms, spin-polarised): from 11 s to 27 s (both of those: 12 k-points) on 16 vCPUs (Intel Xeon), summing to 3.5 min.", "UppASD, classical Heisenberg Monte Carlo temperature scan with the model's ground state (2 spins and 9 couplings per cell, supercells of some thousands of spins): 54 s on 16 vCPUs (AMD EPYC).", "Together these used 76 vCPU-minutes."]}}